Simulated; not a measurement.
{"formula": "Sn2VCl6", "space_group": "P2_1/c", "property": "effective masses", "method": {"name": "r²SCAN+U+rVV10 without spin–orbit coupling or phonons, as the bare bands' conductivity masses, averaged over each edge's carriers at 300 K", "program": "The DFT code and BoltzTraP2 26.3.1"}, "notes": ["A carrier's mass is the harmonic mean over directions.", "The distance to the next band is the least at one k-point, among the states within 0.1 eV of the edge.", "Spin–orbit coupling on its heavy atoms can change the masses markedly.", "The moments are held in their order, which a real crystal may have lost at 300 K. Another order, even of nearly the same energy, can halve or double a heavy mass.", "Values are capped at 50 mₑ. A heavier mass is only rough, and the interpolation's noise can make it far too light.", "These masses can depend strongly on the U, and with the same U two codes differed by a quarter in one of our tests. Real carriers in such a crystal may hop as small polarons, which are left out.", "Coordinates of k are in the reciprocal axes of the conventional cell.", "The remaining notes are on the crystal's structure and ground state.", "In our tests on five chlorides and bromides, the gap in r²SCAN with a U was up to 1.5 eV too narrow.", "r²SCAN+U+rVV10 can choose the wrong magnetic order, or give one to a crystal that really has none."], "caution": "Some of these results are doubtful; see the notes after them.", "structure": {"cell": {"a": 6.566, "b": 7.733, "c": 11.263, "beta": 124.68}, "sites": [["Sn", "4e", 0.3217, 0.1486, 0.789], ["V", "2a", 0, 0, 0], ["Cl", "4e", 0.171, 0.0308, 0.2597], ["Cl", "4e", 0.2335, 0.7237, 0.0577], ["Cl", "4e", 0.3556, 0.1673, 0.0368]], "relaxed_in": "r²SCAN+U+rVV10 (U = 1 eV on V)", "starting_structure": "a calculated one from the Alexandria database"}, "values": {"electron_mass_mₑ": 0.74, "electron_masses_by_direction_mₑ": {"along c": 0.3, "normal to the bc plane": 2.3, "along b": 3.3}, "electron_density_of_states_mass_mₑ": 1.9, "effective_density_of_conduction_states_at_300_K_per_cm3": 6.4e+19, "conduction_bottom_at": "near k = (0.28, 0.05, 0.03)", "distance_to_the_next_conduction_band_of_its_spin_eV": 0.08, "hole_mass_mₑ": 37, "hole_masses_by_direction_mₑ": {"along a": 24, "along b": 34, "normal to the ab plane": "over 50"}, "hole_density_of_states_mass_mₑ": 16, "effective_density_of_valence_states_at_300_K_per_cm3": 1.6e+21, "valence_top_at": "zone-boundary point k = (0.5, 0.5, 0)", "distance_to_the_next_valence_band_of_its_spin_eV": 0.04}, "ground_state": {"method": "r²SCAN+U+rVV10", "program": "dft", "energy_above_hull_meV_per_atom": 1, "magnetic_order": "antiferromagnetic", "kind_of_order_is_decided_in_this_method": false}, "notes_on_the_results": {"notes": ["Holes, whose edge lies at the zone-boundary point k = (0.5, 0.5, 0): 24.3 mₑ along a, 33.6 along b and 110 normal to the ab plane, with a harmonic mean of 37.5. Their density-of-states mass, with all bands and valleys, is 15.9 mₑ. At the edge's own wavevector, the next band of its spin lies 0.05 eV lower. Among the states within 0.1 eV of the edge, that vertical distance falls to about 0.04 eV.", "HSE06 puts the valence top at zone-boundary point k = (0.5, 0, 0), so the holes' masses may differ from these.", "The remaining notes are on the crystal's structure and ground state.", "The magnetic order is undecided, since the lowest states are too close to rank with confidence.", "The gap depends on the order: in r²SCAN+U+rVV10 and on the same k-points, another state, with a net moment of 3.0 μB per formula unit, has a gap that is 0.07 eV narrower."], "on_the_method": {"known_error": "We have no test on magnets or on bands as narrow as its holes', whose masses depend strongly on the functional and the U, and whose real carriers often hop as small polarons."}}, "run_times": {"this_property": ["r²SCAN+U+rVV10 single point with band energies, 7 runs (18 atoms, 80 k-points, spin-polarised): from 32 s (bands at 1 k-point) to 2.0 min (bands at 285 k-points) on 16 vCPUs, summing to 7.5 min.", "BoltzTraP2, band interpolation and Boltzmann transport (18 atoms, 12 bands, 630 irreducible k-points): 28 s on 4 vCPUs (AMD EPYC).", "Together these used 2.0 vCPU-hours."]}}